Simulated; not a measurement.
{"material": "amorphous SiO₂/largely crystalline HfO₂ with an oxide layer of 50% Dy and 50% V", "family": "dipole layers between amorphous silica and largely crystalline hafnia", "design": {"dopant": "Dy", "codopant": "V", "share": 50}, "added_cations_1e14_per_cm2": {"Dy": 3.63, "V": 3.63}, "method": "Learned potentials made this structure. NEP89 quenched the two films, and PET-MAD relaxed them, and then, with every mass set to 25 u, melted the middle of the stack at 5000 K, held it at 3200 K for 4.5 ps, cooled it to 1400 K in 9 ps and then to 100 K, and relaxed it. r²SCAN in our DFT code at 500 eV (PAW, Γ point, dipole correction) then relaxed it for up to 12 steps, towards 0.12 eV/Å. Atoms tagged 0 stayed where the potentials put them, and those tagged 2 moved as one body. The undoped stacks' and crystalline oxides' values were calculated beforehand in our DFT code, with the same PAW files. A threshold shift is the vacuum step of a blank, which is the same stack with a layer of HfO₂, less this stack's. The learned potential is poor for open 4f shells, so it melted Y in place of Dy, and only the DFT relaxation tells the two apart. There Dy is trivalent, with its 4f electrons held in the core, so their levels are left out of the gap.", "check_against_measurements": "This method missed its check: for six elements, differences between mean shifts were 0.32 V off, where 0.25 was allowed and predicting no change gives 0.44. That supports a large change's direction, and not its size. The other quantities are unchecked. Measured with Dy alone, in other stacks: about −0.25 V from a 1 nm cap, of which an unknown share reached the interface (Van Elshocht et al., Journal of Vacuum Science and Technology B 27, 209, 2009). No measured shift was compared for V.", "limits": "There is no silicon channel, gate metal or fixed charge, and the layer was put at the interface by hand. The potentials have no explicit long-range electrostatics. PET-MAD's energies favour large dipoles more than r²SCAN's do, so it probably exaggerates differences between layers. The slab's free faces can set its gap. The melt's height is fixed by an assumed volume for each oxide, which the added thickness mostly repeats.", "note": "This is one small glass. Its step scatters from glass to glass by 0.6 to 1.2 V, depending on the layer, so only the mean of many is a prediction. A state's shares are as our DFT code divides it among the atoms, and another division would give other shares.", "caution": "Some of these results are doubtful; see the notes after them.", "zero_of_the_shifts": "The blank only adds HfO₂ to HfO₂, which should shift nothing, yet its vacuum step lies 0.26 ± 0.05 V from that of the stack with no layer, for an unknown cause. So the zero of these shifts is unsure by about that much, and those from the blank were mostly more negative than the measured ones.", "threshold_shift_of_all_cells_V": {"mean": -0.297, "standard_error": 0.083, "cells": 126, "mean_from_the_stack_with_no_layer": -0.037}, "r2SCAN": {"vacuum_step_hafnia_less_silica_eV": -1.226, "slab_gap_eV": 1.57, "highest_filled_state_shares": {"O": 0.95, "Si": 0.02, "Hf": 0.0, "Dy": 0.03, "V": 0.0}, "lowest_empty_state_shares": {"O": 0.21, "Si": 0.0, "Hf": 0.03, "Dy": 0.01, "V": 0.75}, "threshold_shift_V": -0.45, "largest_force_left_eV_per_angstrom": 0.113, "dopants": {"Dy": {"effective_coordination_number": 4.71, "oxygen_bond_angstrom": 2.242, "share_of_its_oxygens_on_Si": 0.5, "share_of_its_oxygens_on_Hf": 0.5}, "V": {"effective_coordination_number": 3.96, "oxygen_bond_angstrom": 1.73, "share_of_its_oxygens_on_Si": 0.18, "share_of_its_oxygens_on_Hf": 0.47}}, "Si_O_Si_bridges": 42, "oxygens_on_one_Si": 12, "O_O_bonds": 0}, "structure_from_the_learned_potentials": {"cell_angstrom": [10.5, 10.5, 30.0], "elements": "O O O O Si O O Si Si Si O O Si O O O O Si Si O O O O O Si Si O Si O O O O O Si Si Si O Si Si Si Si O O O O O O Si O O O O O O O O O O Si Si Si O O Si O O Si O O O Si O O O Hf O O Hf O O O Hf O O Hf O Hf Hf O O O O Hf Hf Hf O O O Hf Hf O O O O O O O Hf Hf Hf Hf O O Hf Hf O O O O Hf O O Hf Hf O Hf O Hf O O O Hf O O O O O O Hf O O O O O Dy V Dy O O O Dy O O O O O Dy O V V O O V O O O O O", "tags": "010010111110011101101110100110101000000001110010011010100001000001101110212112121222212221121112211222222211111112221111121121121212121222221211111111111111111111111111", "positions_angstrom": [[6.782, 2.084, 7.618], [9.238, 8.706, 10.726], [2.41, 1.189, 8.415], [6.141, 0.869, 5.378], [9.191, 9.054, 12.334], [6.708, 7.78, 6.646], [5.494, 7.169, 12.496], [10.416, 2.421, 10.839], [10.086, 5.256, 9.92], [6.322, 8.416, 11.861], [3.81, 3.354, 9.69], [4.824, 8.987, 5.499], [7.979, 6.825, 7.065], [5.24, 1.833, 12.452], [4.603, 5.886, 10.312], [0.804, 5.934, 10.682], [10.348, 5.186, 8.3], [2.843, 2.026, 9.733], [8.323, 7.567, 9.96], [9.706, 1.882, 8.02], [1.423, 2.468, 10.31], [4.416, 0.254, 15.488], [8.726, 6.077, 10.396], [5.014, 4.557, 7.815], [5.079, 0.756, 11.232], [10.426, 5.354, 6.684], [1.465, 5.712, 6.233], [4.414, 3.119, 13.025], [1.948, 9.061, 9.612], [2.702, 5.34, 8.51], [9.667, 3.75, 10.385], [10.083, 3.88, 6.128], [0.114, 2.442, 12.461], [9.359, 0.531, 8.855], [7.016, 2.098, 6.005], [4.957, 0.007, 6.106], [5.346, 5.989, 5.556], [6.513, 0.741, 8.475], [1.21, 9.049, 8.138], [5.143, 7.518, 6.166], [9.977, 2.309, 6.474], [6.8, 7.963, 10.38], [9.468, 0.012, 12.994], [5.083, 4.468, 12.431], [9.336, 6.486, 6.189], [7.905, 10.429, 8.493], [3.574, 0.929, 10.693], [2.366, 6.455, 7.383], [0.948, 1.643, 6.139], [5.338, 8.228, 15.756], [6.095, 1.067, 10.004], [7.331, 5.355, 7.254], [7.048, 10.364, 16.039], [8.602, 1.874, 5.665], [1.675, 1.192, 14.157], [1.222, 7.476, 7.929], [6.362, 3.542, 5.605], [3.753, 7.246, 7.029], [2.174, 0.802, 6.819], [4.557, 5.92, 11.959], [5.979, 4.816, 6.535], [10.334, 9.829, 8.414], [5.356, 10.391, 7.704], [4.13, 4.898, 9.131], [1.809, 9.721, 6.791], [3.14, 6.303, 12.606], [1.421, 2.607, 13.404], [3.577, 0.885, 5.999], [9.592, 1.085, 10.378], [2.817, 3.051, 12.699], [5.493, 9.801, 16.137], [8.545, 7.534, 8.384], [7.625, 5.542, 22.795], [9.64, 2.238, 16.029], [2.373, 6.661, 23.092], [0.483, 2.676, 19.161], [9.28, 7.068, 20.836], [9.375, 1.41, 23.093], [9.79, 10.355, 18.271], [7.623, 8.068, 22.603], [10.3, 4.702, 16.999], [4.123, 4.077, 24.192], [4.115, 2.821, 22.609], [5.873, 8.034, 24.555], [2.373, 1.412, 23.093], [9.551, 1.19, 20.981], [5.875, 6.66, 23.087], [4.122, 9.326, 24.19], [2.376, 5.227, 24.622], [10.073, 10.014, 15.531], [7.135, 5.973, 18.961], [0.62, 8.068, 22.606], [7.689, 1.685, 20.505], [1.043, 9.774, 14.024], [4.215, 5.923, 20.089], [5.876, 5.226, 24.616], [0.621, 2.818, 22.611], [5.752, 1.573, 21.003], [4.049, 2.554, 20.488], [5.874, 1.41, 23.092], [9.374, 2.782, 24.564], [2.371, 8.034, 24.561], [5.873, 10.474, 24.618], [2.374, 10.476, 24.62], [4.123, 0.295, 22.8], [7.623, 2.818, 22.608], [5.78, 6.862, 20.951], [7.485, 7.673, 20.175], [6.192, 6.723, 17.133], [0.583, 9.183, 17.084], [0.752, 7.515, 20.402], [0.55, 5.554, 19.355], [0.864, 9.419, 20.374], [0.623, 9.323, 24.19], [7.624, 9.322, 24.189], [9.374, 10.473, 24.62], [4.023, 1.597, 18.656], [10.161, 7.342, 16.683], [2.063, 10.403, 18.069], [0.636, 0.731, 19.8], [5.544, 3.215, 17.01], [7.624, 0.293, 22.802], [0.866, 3.948, 20.46], [6.952, 4.006, 18.604], [9.373, 8.031, 24.558], [7.795, 10.198, 18.091], [2.257, 1.596, 20.892], [7.625, 4.076, 24.188], [7.526, 9.769, 20.015], [9.372, 5.225, 24.618], [5.24, 9.811, 17.788], [0.624, 4.074, 24.195], [2.836, 4.226, 20.353], [5.872, 2.785, 24.56], [7.299, 1.62, 18.533], [0.624, 0.291, 22.8], [0.626, 5.54, 22.802], [2.372, 2.785, 24.565], [9.375, 6.659, 23.088], [4.115, 8.07, 22.606], [5.382, 5.679, 15.372], [4.122, 5.544, 22.801], [5.261, 4.107, 19.759], [2.582, 8.841, 13.143], [3.725, 2.081, 16.313], [0.392, 3.348, 16.132], [3.416, 7.44, 14.611], [0.974, 3.741, 14.504], [1.306, 7.722, 18.43], [5.418, 9.762, 11.8], [8.516, 0.975, 14.721], [7.278, 4.95, 16.738], [0.027, 8.289, 12.871], [1.931, 8.857, 15.62], [7.65, 8.67, 12.787], [7.196, 3.128, 14.685], [1.71, 7.744, 11.298], [2.523, 6.745, 20.949], [6.131, 4.058, 15.579], [0.731, 6.234, 17.405], [8.21, 3.529, 20.002], [4.527, 3.219, 14.644], [3.753, 10.357, 18.649], [1.754, 2.713, 16.855], [2.042, 6.102, 16.411], [3.829, 9.753, 20.095], [4.571, 6.541, 18.261], [7.384, 8.191, 17.982]]}, "structure_after_r2SCAN": {"cell_angstrom": [10.5, 10.5, 30.0], "elements": "O O O O Si O O Si Si Si O O Si O O O O Si Si O O O O O Si Si O Si O O O O O Si Si Si O Si Si Si Si O O O O O O Si O O O O O O O O O O Si Si Si O O Si O O Si O O O Si O O O Hf O O Hf O O O Hf O O Hf O Hf Hf O O O O Hf Hf Hf O O O Hf Hf O O O O O O O Hf Hf Hf Hf O O Hf Hf O O O O Hf O O Hf Hf O Hf O Hf O O O Hf O O O O O O Hf O O O O O Dy V Dy O O O Dy O O O O O Dy O V V O O V O O O O O", "tags": "010010111110011101101110100110101000000001110010011010100001000001101110212112121222212221121112211222222211111112221111121121121212121222221211111111111111111111111111", "positions_angstrom": [[6.782, 2.084, 7.618], [9.24, 8.686, 10.703], [2.41, 1.189, 8.415], [6.141, 0.869, 5.378], [9.21, 9.028, 12.305], [6.708, 7.78, 6.646], [5.51, 7.153, 12.491], [10.424, 2.416, 10.822], [10.065, 5.236, 9.916], [6.325, 8.407, 11.852], [3.816, 3.355, 9.689], [4.824, 8.987, 5.499], [7.979, 6.825, 7.065], [5.26, 1.814, 12.423], [4.614, 5.888, 10.304], [0.773, 5.924, 10.678], [10.348, 5.186, 8.3], [2.843, 2.035, 9.725], [8.316, 7.552, 9.953], [9.706, 1.882, 8.02], [1.419, 2.503, 10.265], [4.437, 0.128, 15.425], [8.7, 6.057, 10.382], [5.014, 4.557, 7.815], [5.072, 0.741, 11.215], [10.426, 5.354, 6.684], [1.465, 5.712, 6.233], [4.433, 3.094, 12.992], [1.952, 9.057, 9.607], [2.702, 5.34, 8.51], [9.643, 3.735, 10.388], [10.083, 3.88, 6.128], [0.156, 2.409, 12.437], [9.359, 0.531, 8.855], [7.016, 2.098, 6.005], [4.957, 0.007, 6.106], [5.346, 5.989, 5.556], [6.513, 0.741, 8.475], [1.21, 9.049, 8.138], [5.143, 7.518, 6.166], [9.977, 2.309, 6.474], [6.796, 7.953, 10.372], [9.509, -0.014, 12.942], [5.113, 4.449, 12.415], [9.336, 6.486, 6.189], [7.905, 10.429, 8.493], [3.565, 0.927, 10.684], [2.366, 6.455, 7.383], [0.948, 1.643, 6.139], [5.33, 8.094, 15.705], [6.093, 1.059, 9.999], [7.331, 5.355, 7.254], [7.066, 10.21, 15.978], [8.602, 1.874, 5.665], [1.748, 1.145, 14.108], [1.222, 7.476, 7.929], [6.362, 3.542, 5.605], [3.753, 7.246, 7.029], [2.174, 0.802, 6.819], [4.581, 5.9, 11.947], [5.979, 4.816, 6.535], [10.334, 9.829, 8.414], [5.356, 10.391, 7.704], [4.13, 4.898, 9.131], [1.809, 9.721, 6.791], [3.157, 6.261, 12.585], [1.471, 2.561, 13.363], [3.577, 0.885, 5.999], [9.603, 1.075, 10.374], [2.845, 3.029, 12.63], [5.508, 9.667, 16.079], [8.545, 7.534, 8.384], [7.608, 5.332, 22.716], [9.679, 2.153, 15.932], [2.356, 6.451, 23.013], [0.448, 2.525, 19.125], [9.27, 6.883, 20.758], [9.358, 1.2, 23.014], [9.784, 10.196, 18.215], [7.606, 7.858, 22.524], [10.328, 4.608, 16.93], [4.106, 3.868, 24.113], [4.098, 2.611, 22.53], [5.856, 7.824, 24.476], [2.356, 1.202, 23.014], [9.526, 0.981, 20.91], [5.858, 6.45, 23.008], [4.105, 9.117, 24.111], [2.359, 5.017, 24.543], [10.09, 9.94, 15.471], [7.145, 5.804, 18.909], [0.603, 7.858, 22.527], [7.665, 1.487, 20.438], [1.076, 9.731, 13.979], [4.2, 5.726, 20.028], [5.859, 5.016, 24.536], [0.604, 2.608, 22.532], [5.731, 1.38, 20.93], [4.03, 2.368, 20.416], [5.857, 1.2, 23.013], [9.357, 2.572, 24.484], [2.354, 7.824, 24.482], [5.856, 10.264, 24.539], [2.357, 10.266, 24.54], [4.106, 0.085, 22.721], [7.606, 2.608, 22.529], [5.766, 6.664, 20.881], [7.473, 7.491, 20.122], [6.189, 6.564, 17.076], [0.589, 9.076, 17.011], [0.746, 7.353, 20.328], [0.569, 5.423, 19.245], [0.886, 9.252, 20.295], [0.606, 9.113, 24.112], [7.607, 9.112, 24.11], [9.357, 10.263, 24.541], [4.025, 1.455, 18.563], [10.177, 7.248, 16.566], [2.051, 10.28, 18.012], [0.628, 0.567, 19.743], [5.546, 3.078, 16.967], [7.607, 0.083, 22.722], [0.834, 3.826, 20.383], [6.949, 3.839, 18.566], [9.356, 7.821, 24.479], [7.789, 10.021, 18.034], [2.261, 1.39, 20.822], [7.608, 3.866, 24.109], [7.513, 9.593, 19.945], [9.356, 5.015, 24.538], [5.253, 9.673, 17.73], [0.607, 3.865, 24.116], [2.81, 4.033, 20.272], [5.855, 2.576, 24.481], [7.289, 1.444, 18.465], [0.607, 0.082, 22.721], [0.609, 5.33, 22.723], [2.355, 2.575, 24.486], [9.358, 6.449, 23.01], [4.098, 7.86, 22.527], [5.434, 5.549, 15.313], [4.106, 5.334, 22.722], [5.252, 3.933, 19.719], [2.596, 8.798, 13.102], [3.736, 1.964, 16.243], [0.435, 3.25, 16.086], [3.41, 7.371, 14.578], [1.047, 3.681, 14.484], [1.307, 7.598, 18.347], [5.416, 9.748, 11.788], [8.513, 0.879, 14.68], [7.31, 4.786, 16.697], [0.043, 8.252, 12.832], [1.958, 8.792, 15.567], [7.663, 8.668, 12.77], [7.199, 2.968, 14.641], [1.738, 7.704, 11.278], [2.5, 6.553, 20.871], [6.169, 3.929, 15.549], [0.752, 6.147, 17.298], [8.197, 3.343, 19.954], [4.528, 3.149, 14.609], [3.748, 10.215, 18.569], [1.768, 2.592, 16.843], [2.058, 6.048, 16.287], [3.842, 9.622, 20.019], [4.574, 6.359, 18.207], [7.386, 8.021, 17.911]]}, "notes_on_the_results": {"known_limit": "Where our DFT code holds a lanthanide's 4f shell in the core, it uses pslibrary's PAW files with an added f projector. That projector was set by agreement with VASP, so a repeat in VASP isn't wholly independent. "}, "run_times": ["melt and quench of 2 cells with the learned potential PET-MAD, 64 runs (168 atoms): 2,543 to 5,725 s each on 4 vCPUs (AMD EPYC, Intel Xeon).", "r²SCAN relaxation in our DFT code, 128 runs (168 atoms): 115 to 1,198 s each on 16 vCPUs (AMD EPYC, Intel Xeon).", "HSE06 single point in our DFT code, 4 runs (168 atoms): 693 to 1,513 s each on 16 vCPUs (AMD EPYC, Intel Xeon)."]}